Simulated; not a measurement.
{"formula": "TlIrO3", "space_group": "R-3", "property": "Bader charges", "method": {"name": "r²SCAN+rVV10, with Bader's analysis of the density", "program": "our DFT code", "known_error": "In our tests on over 100 crystals, our DFT code's and VASP's mean charges of an element differed by 0.01 e in the median, and by about 0.3 e at most, in perchlorates, where our DFT code's match a calculation with all the electrons."}, "notes": ["A Bader charge is not an oxidation state: in a salt it's usually smaller, and in an alloy it also counts how the atoms share the space.", "Our own script averages the atoms' charges, and gives any maximum of the density on a bond between two like atoms of a non-metal or metalloid to those atoms.", "Electrons between the atoms, as in an electride, count as an atom's unless the density has a maximum there.", "The values leave out spin–orbit coupling.", "The remaining notes are on the crystal's structure and ground state.", "The ground state's two gaps alone don't show whether spin–orbit coupling has inverted the bands.", "Without a U, r²SCAN+rVV10 can turn an insulating oxide or halide with moments into a metal.", "r²SCAN+rVV10 can give a metal moments that are too large, or that the real one lacks, and can choose the wrong order."], "caution": "The crystal's structure or ground state is in some doubt; see the notes after the results.", "values": {"mean_charges_e": {"Tl": 0.85, "Ir": 1.96, "O": -0.94}, "mean_basin_volumes_Å3": {"Tl": 26.3, "Ir": 11.9, "O": 12.8}}, "structure": {"cell": {"a": 5.354, "c": 18.664}, "sites": [["Tl", "6c", 0, 0, 0.1268], ["Ir", "6c", 0, 0, 0.3337], ["O", "18f", 0.0004, 0.3964, 0.9426]], "relaxed_in": "r²SCAN+rVV10", "starting_structure": "a calculated one, made by putting other elements into a structure from the Materials Project or the Crystallography Open Database and relaxing it with the learned potential PET-OMat"}, "ground_state": {"method": "r²SCAN+rVV10", "program": "our DFT code", "energy_above_hull_meV_per_atom": 127, "magnetic_order": "antiferromagnetic", "kind_of_order_is_decided_in_this_method": false}, "notes_on_the_results": {"notes": ["The remaining notes are on the crystal's structure and ground state.", "The magnetic order is undecided, since the lowest states are too close to rank with confidence.", "The moments vanish in a run with spin–orbit coupling, so the magnetic order that is given may exist only without it."]}, "run_times": {"this_property": ["Our DFT code, r²SCAN+rVV10 single point with Bader charges (10 atoms, 675 k-points, spin-polarised): 1.8 min on 16 vCPUs (AMD EPYC)."]}}